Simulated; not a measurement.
{"property": "core-level binding energies and their shifts (XPS)", "surface": "amorphous HfO₂ with 6.7 F per nm²", "species": "Si2Cl6 (hexachlorodisilane), after a reaction on the surface. It is split into Cl5FSi2 (with F from the slab, bonded to the surface's Hf) and Cl (bonded to the surface's Hf). Within the adsorbate 1 Si–Cl bond opened. Within the slab 2 Hf–F bonds opened.", "structure_from": "r²SCAN+rVV10 in our DFT code relaxed it, after a search with a learned potential. That search was for the whole adsorbate and met this product on the way, so other products may lie lower, and the barrier to it wasn't calculated. In that functional it lies at -1.21 eV from the clean slab and the free adsorbate.", "slab": "The slab was cut from a glass that the learned potential PET-MAD-S 1.6 quenched from the melt, and that r²SCAN+rVV10 relaxed to zero stress. Its lower part is held, and carries three split water molecules. That potential placed the water, and annealed the slab, and r²SCAN+rVV10 then chose among several forms. The top's F atoms took the places of the hydroxyls from four split water molecules. Here its cell has 55 O, 28 Hf, 8 F, 6 H, 2 Si and 6 Cl in all, on 1.19 nm², which makes 0.84 of the added species per nm². This is one patch of 1.2 nm² of one glass, whose sites differ from each other and from other patches'. The clean face is metastable, as a rearranged form of a slab of 97 atoms lies about 0.3 eV lower in r²SCAN+rVV10.", "definition": "A binding energy is the energy that takes one electron out of that atom's core shell, with the other electrons relaxed and the nuclei held, as in the main line of an X-ray photoelectron spectrum (XPS). It counts from the clean face's vacuum level, with the substrate's own lines held where they are on the clean face, as spectra are aligned in practice. A measured spectrum counts from the sample's Fermi level, and so lies several eV lower, so it's the distances between the lines here, the substrate's included, that compare with one. A shift is this line less the other, so that a positive one is a higher binding energy. Its initial-state part is the change in the depth of the shell's Kohn–Sham level without a hole, and its final-state part is the rest, which is negative where the hole is better screened. Satellites, multiplets and vibrations are left out.", "method": "Plane-wave PAW DFT in VASP 6.6.1, in r²SCAN, HSE06 and PBEsol, all on that one structure, with a cutoff of 450 eV, real-space projectors, Gaussian smearing of 0.05 eV, the Γ point, and the Coulomb kernel cut off across the vacuum. The PAW files are O, Hf_sv_GW, F, H, Si_GW and Cl_GW. Each energy is the difference of two self-consistent total energies, with and without the hole (ΔSCF). The hole is spherical and has no spin, and the rest of the core is frozen. The runs have no spin. The electron leaves the slab. Our own classical correction turns the thin slab, with a hole in every cell, into a thick solid with one hole. It treats the hole as a charge in a layered dielectric (after Komsa and Pasquarello, Phys. Rev. Lett. 110, 095505, 2013), whose permittivity is the slab's own answer to a field in r²SCAN. With a hole the bands' fillings are held, with few or no empty bands, so VASP's warnings of too few bands and of their order are expected. The energy is minimised until a step gains under 3 meV, or for at most 16 steps (twice, if those still gain over 30), in PBEsol from the ground state's orbitals, and then in each other functional from the last one's. That aims at the state which grows out of the ground state, though where the hole pulls an empty level down, electrons can drift into it. Charges are Bader's, from critic2, and count the hole's own. They're only a rough guide to a shift, since a hole makes its atom's basin swell, and the border between two atoms of one element moves easily. So a species' gain of Bader electrons overstates what the hole draws from the slab, most of all where its atom is bonded to the surface. A bond here is a distance within about 0.4 Å of the sum of two covalent radii.", "scale": "The calculation gives only differences, so each functional is made to match one measured line of each element, which no shift depends on: Si 2p3/2 at 107.1 eV in SiH4 gas (our estimate from the 107.3 eV that Ozaki et al., 2016 give for Si 2p, which we take for the doublet's centre); Cl 2p3/2 at 207.39 eV in HCl gas (as given by Beach, 1985); Hf 4f7/2 at 14.2 eV from the Fermi level in hafnium (as given by the X-Ray Data Booklet), with HSE06 made to match r²SCAN on HfCl4 gas instead; F 1s at 694.31 eV in HF gas (as given by Beach, 1985); O 1s at 539.9 eV in H2O gas (as given by Ozaki et al., 2016). ", "known_errors": "Our lab check was on OH, water and small molecules on oxides, half of them on TiO₂. r²SCAN missed 14 measured shifts between two lines of one element in one sample by 0.30 eV on average, or 11% of their mean size (HSE06 by 0.31 eV and PBEsol by 0.29 eV), and by 1.1 at most, and had the right sign in 14 of the 14 of 0.2 eV or more. It missed 4 distances between lines of unlike elements by 0.34 eV on average, or 0.16% (HSE06 by 0.26 eV and PBEsol by 0.53 eV), and by 0.5 at most. That met our own marks. It had no case like this one, with such a species on this sort of substrate, so these values' errors may be larger. A transition metal's own line in a compound is less sure: r²SCAN missed 6 measured shifts of Ti, Cr, Fe and Co between gases by 0.45 eV on average, or 18% (HSE06 by 0.30 eV). The scale of Hf is set in a metallic crystal, and carries over to other materials less well. On such scales r²SCAN's binding energies of gases were off from measurements by -0.1 to +0.1 eV for Sn, -1.2 to -0.3 eV for Ti, -1.1 to -0.3 eV for Cr, +0.3 to +0.4 eV for Fe and +0.2 to +0.9 eV for Co (at most 0.3%), and no other element was tested. A distance between such a line and another element's has that error too, and shifts between like compounds should be surer. On the molecules by which we chose the PAW files, r²SCAN's shifts differed on average from those of all-electron PySCF, whose whole core relaxes, by 0.18 eV for Si (7%; 6 molecules; 0.11 eV in the final-state part alone), 0.09 eV for Cl (3%; 7 molecules; 0.03 eV in the final-state part alone), 0.04 eV for Hf (2%; 3 molecules; 0.25 eV in the final-state part alone), 0.03 eV for F (3%; 8 molecules; 0.01 eV in the final-state part alone) and 0.03 eV for O (2%; 8 molecules; 0.05 eV in the final-state part alone). In tests on a few insulators and semiconductors, a line moved by 0.03 eV on average and 0.16 at most with the holes twice as far apart, at the same coverage (21 holes, in PBEsol); by 0.03 eV on average and 0.10 at most with a thicker slab (9 holes, in PBEsol); by 0.01 eV on average and 0.08 at most with a finer k-mesh (15 holes, in PBEsol); by 0.03 eV on average and 0.13 at most with a cutoff of 600 eV and exact projectors (9 holes, in r²SCAN). Between our thin slabs of one compound, the distance of the substrate's own lines from each other varies by up to about 0.4 eV (0.7 in SrTiO₃). No shift of a surface species from a free molecule was checked against measurements, and such a one also has the error of the face's vacuum level. The lines are for this coverage, and include the field of the species in the other cells. In three PBEsol tests outside metals, a quarter of the coverage moved a line by 0.14 to 0.37 eV, or 14 to 27% of the species' change to the vacuum level. A line also depends on its structure: bonds 0.02 Å shorter moved one molecule's Hf 4f by 0.22 eV.", "substrate": {"about": "Its own lines are of a hole on one atom near the clean slab's middle, which is only 7 Å under its outermost atoms, moved by their initial-state shifts to the mean of that element's atoms there.", "binding_energy_eV": {"Hf 4f7/2": {"r²SCAN": 21.88, "HSE06": 21.89, "PBEsol": 21.55}, "O 1s": {"r²SCAN": 535.63, "HSE06": 535.63, "PBEsol": 535.78}}, "standard_deviation_of_those_atoms'_levels_in_r²SCAN_eV": {"Hf": 0.26, "O": 0.31}, "electronic_permittivity_in_the_slab's_middle_in_r²SCAN": 4.3, "change_of_the_vacuum_level_from_the_clean_face's_in_r²SCAN_eV": -0.44}, "lines": [{"line": "Si 2p3/2", "atom": "Si1", "which_is": "Si in Cl5Si2, bonded to 2 Cl and Si, and to F of the surface", "atoms_like_it_with_itself": 1, "bond_lengths_ang": {"Cl": [2.0, 2.07], "Si": [2.34], "surface F": [1.6]}, "height_over_the_clean_face's_outermost_heavy_atom_ang": -0.4, "binding_energy_eV": {"r²SCAN": 109.37, "HSE06": 109.52, "PBEsol": 109.13}, "shifts": [{"from": "free Si2Cl6's Si bonded to 3 Cl and Si", "eV": {"r²SCAN": 0.19, "HSE06": 0.22, "PBEsol": 0.08}, "initial-state_part_in_r²SCAN_eV": 0.93, "final-state_part_in_r²SCAN_eV": -0.74}], "in_r²SCAN": {"bader_charge_without_and_with_the_hole_e": [2.14, 1.67], "species'_gain_of_bader_electrons_with_the_hole": 0.2, "correction_for_the_hole's_images_already_included_eV": 2.96}}, {"line": "Cl 2p3/2", "atom": "Cl2", "which_is": "Cl, bonded to 2 Hf of the surface", "atoms_like_it_with_itself": 1, "bond_lengths_ang": {"surface Hf": [2.58, 2.76]}, "height_over_the_clean_face's_outermost_heavy_atom_ang": -1.1, "binding_energy_eV": {"r²SCAN": 204.57, "HSE06": 204.61, "PBEsol": 204.56}, "shifts": [{"from": "free Si2Cl6's Cl bonded to Si", "eV": {"r²SCAN": -1.88, "HSE06": -1.86, "PBEsol": -1.86}, "initial-state_part_in_r²SCAN_eV": -0.52, "final-state_part_in_r²SCAN_eV": -1.36}], "in_r²SCAN": {"bader_charge_without_and_with_the_hole_e": [-0.69, 0.02], "species'_gain_of_bader_electrons_with_the_hole": 0.24, "correction_for_the_hole's_images_already_included_eV": 2.72}}, {"line": "Si 2p3/2", "atom": "Si3", "which_is": "Si in Cl5Si2, bonded to 3 Cl and Si", "atoms_like_it_with_itself": 1, "bond_lengths_ang": {"Cl": [2.02, 2.03, 2.04], "Si": [2.34]}, "height_over_the_clean_face's_outermost_heavy_atom_ang": 1.1, "binding_energy_eV": {"r²SCAN": 109.09, "HSE06": 109.23, "PBEsol": 108.89}, "shifts": [{"from": "free Si2Cl6's Si bonded to 3 Cl and Si", "eV": {"r²SCAN": -0.1, "HSE06": -0.07, "PBEsol": -0.16}, "initial-state_part_in_r²SCAN_eV": 0.69, "final-state_part_in_r²SCAN_eV": -0.79}], "in_r²SCAN": {"bader_charge_without_and_with_the_hole_e": [2.33, 1.41], "species'_gain_of_bader_electrons_with_the_hole": 0.11, "correction_for_the_hole's_images_already_included_eV": 3.12}}, {"line": "Cl 2p3/2", "atom": "Cl4", "which_is": "Cl in Cl5Si2, bonded to Si, and to Hf of the surface", "atoms_like_it_with_itself": 1, "bond_lengths_ang": {"Si": [2.07], "surface Hf": [3.06]}, "height_over_the_clean_face's_outermost_heavy_atom_ang": -0.6, "binding_energy_eV": {"r²SCAN": 206.51, "HSE06": 206.54, "PBEsol": 206.38}, "shifts": [{"from": "free Si2Cl6's Cl bonded to Si", "eV": {"r²SCAN": 0.05, "HSE06": 0.07, "PBEsol": -0.04}, "initial-state_part_in_r²SCAN_eV": 1.09, "final-state_part_in_r²SCAN_eV": -1.04}], "in_r²SCAN": {"bader_charge_without_and_with_the_hole_e": [-0.73, 0.0], "species'_gain_of_bader_electrons_with_the_hole": 0.11, "correction_for_the_hole's_images_already_included_eV": 2.9}}, {"line": "Cl 2p3/2", "atom": "Cl5", "which_is": "Cl in Cl5Si2, bonded to Si", "atoms_like_it_with_itself": 4, "bond_lengths_ang": {"Si": [2.04]}, "height_over_the_clean_face's_outermost_heavy_atom_ang": 0.1, "binding_energy_eV": {"r²SCAN": 206.17, "HSE06": 206.19, "PBEsol": 206.08}, "shifts": [{"from": "free Si2Cl6's Cl bonded to Si", "eV": {"r²SCAN": -0.29, "HSE06": -0.27, "PBEsol": -0.34}, "initial-state_part_in_r²SCAN_eV": 0.61, "final-state_part_in_r²SCAN_eV": -0.9}], "in_r²SCAN": {"bader_charge_without_and_with_the_hole_e": [-0.72, 0.02], "species'_gain_of_bader_electrons_with_the_hole": 0.08, "range_of_the_like_atoms'_initial-state_shifts_from_this_one_eV": [-0.05, 0.14], "correction_for_the_hole's_images_already_included_eV": 3.04}}, {"line": "Hf 4f7/2", "atom": "Hf6", "which_is": "surface Hf bonded to 5 O and F, and to Cl of the species", "atoms_like_it_with_itself": 1, "bond_lengths_ang": {"O": [1.95, 2.04, 2.1, 2.16, 2.42], "F": [2.09], "species Cl": [3.06]}, "height_over_the_clean_face's_outermost_heavy_atom_ang": -3.4, "binding_energy_eV": {"r²SCAN": 22.58, "HSE06": 22.6, "PBEsol": 22.19}, "shifts": [{"from": "the substrate's own line", "eV": {"r²SCAN": 0.69, "HSE06": 0.72, "PBEsol": 0.64}, "initial-state_part_in_r²SCAN_eV": 0.64, "final-state_part_in_r²SCAN_eV": 0.05}], "in_r²SCAN": {"bader_charge_without_and_with_the_hole_e": [2.62, 2.76], "correction_for_the_hole's_images_already_included_eV": 2.51}}, {"line": "F 1s", "atom": "F7", "which_is": "surface F bonded to Si of the species", "atoms_like_it_with_itself": 1, "bond_lengths_ang": {"species Si": [1.6]}, "height_over_the_clean_face's_outermost_heavy_atom_ang": -1.9, "binding_energy_eV": {"r²SCAN": 692.99, "HSE06": 692.92, "PBEsol": 692.8}, "in_r²SCAN": {"bader_charge_without_and_with_the_hole_e": [-0.87, -0.07], "correction_for_the_hole's_images_already_included_eV": 2.81}}, {"line": "Hf 4f7/2", "atom": "Hf8", "which_is": "surface Hf bonded to 3 O and 3 F, and to Cl of the species", "atoms_like_it_with_itself": 1, "bond_lengths_ang": {"O": [1.97, 2.01, 2.01], "F": [2.19, 2.22, 2.29], "species Cl": [2.76]}, "height_over_the_clean_face's_outermost_heavy_atom_ang": -2.7, "binding_energy_eV": {"r²SCAN": 22.75, "HSE06": 22.79, "PBEsol": 22.34}, "shifts": [{"from": "the substrate's own line", "eV": {"r²SCAN": 0.86, "HSE06": 0.91, "PBEsol": 0.79}, "initial-state_part_in_r²SCAN_eV": 0.74, "final-state_part_in_r²SCAN_eV": 0.12}], "in_r²SCAN": {"bader_charge_without_and_with_the_hole_e": [2.66, 2.81], "correction_for_the_hole's_images_already_included_eV": 2.55}}, {"line": "Hf 4f7/2", "atom": "Hf9", "which_is": "surface Hf bonded to 6 O, and to Cl of the species", "atoms_like_it_with_itself": 1, "bond_lengths_ang": {"O": [2.04, 2.09, 2.14, 2.14, 2.15, 2.37], "species Cl": [2.58]}, "height_over_the_clean_face's_outermost_heavy_atom_ang": -3.5, "binding_energy_eV": {"r²SCAN": 22.25, "HSE06": 22.24, "PBEsol": 21.86}, "shifts": [{"from": "the substrate's own line", "eV": {"r²SCAN": 0.36, "HSE06": 0.35, "PBEsol": 0.31}, "initial-state_part_in_r²SCAN_eV": 0.4, "final-state_part_in_r²SCAN_eV": -0.04}], "in_r²SCAN": {"bader_charge_without_and_with_the_hole_e": [2.61, 2.74], "correction_for_the_hole's_images_already_included_eV": 2.53}}], "agreement_of_the_functionals": {"shifts_whose_sign_they_agree_on": 5, "shifts_whose_sign_they_disagree_on": 0, "other_shifts_within_0.1_eV_of_zero_in_one_or_more": 3, "their_mean_span": "0.09 eV, or 15% of the shifts' mean size"}, "clean_face's_top_atoms'_binding_energies_in_r²SCAN_eV": ["F bonded to 2 Hf, 1.6 Å deep: 691.22", "Hf bonded to 5 O and F, 3.2 Å deep: 22.53", "F bonded to Hf, 0.0 Å deep: 690.53", "Hf bonded to 6 O and F, 3.5 Å deep: 22.35", "Hf bonded to 5 F and O, 1.8 Å deep: 23.44", "Hf bonded to 3 O and 4 F, 2.7 Å deep: 22.87", "Hf bonded to 4 O and 2 F, 3.4 Å deep: 22.77"], "structure": {"about": "In Å, with z along the outward normal. The atoms with lines are numbered, and the rest of the species and the slab's nearest atoms follow.", "cell_ang": [[11.045, 0.0, 0.0], [-0.301, 10.819, 0.0], [0.0, 0.0, 26.0]], "atoms": ["Si1 0.00 0.00 0.00", "Cl2 3.37 0.89 -0.72", "Si3 0.06 1.79 1.51", "Cl4 -1.99 -0.51 -0.19", "Cl5 -0.87 3.29 0.50", "Hf6 -2.62 -1.64 -2.97", "F7 0.35 0.57 -1.45", "Hf8 5.31 -0.32 -2.27", "Hf9 2.50 1.43 -3.08", "Cl -1.04 1.24 3.13", "Cl 1.90 2.36 2.08", "Cl 1.07 -1.65 0.39", "O -3.41 -2.23 -4.65", "O 4.40 0.85 -3.56", "O 5.05 -1.75 -3.66", "O 7.06 0.02 -3.19", "O -1.62 -0.10 -3.85", "O 2.68 2.22 -5.00", "F -4.16 -1.81 -1.55", "O -0.60 -2.18 -2.82", "O 0.58 1.28 -4.02", "O 1.46 3.16 -2.37", "O 2.17 -0.69 -3.17", "F 3.97 -1.91 -1.57", "F 5.95 1.65 -1.47", "O 3.93 3.30 -2.85", "O -2.27 -4.02 -3.24", "Hf 0.31 -0.81 -4.19", "Hf 4.67 2.09 -5.35", "Hf -0.14 3.27 -3.60", "F 4.99 3.47 0.46", "F 7.41 3.74 -1.24", "Hf 3.15 -2.59 -3.44", "Hf 5.26 3.58 -1.42", "Hf -3.02 1.31 -4.58", "Hf -2.73 -3.98 -5.43"]}, "run_times": ["the ground state of a slab in VASP, in PBEsol and then r²SCAN and then HSE06, with its answer to a field (105 atoms): 1,767 s on 16 vCPUs (AMD EPYC).", "a core hole of a slab in VASP, in PBEsol and then r²SCAN and then HSE06, 9 runs (105 atoms): 1,262 to 2,166 s each on 16 vCPUs (AMD EPYC, Intel Xeon)."]}